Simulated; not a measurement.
{"formula": "Ag2TiIn", "space_group": "Fm-3m", "property": "magnetic moments under pressure", "method": {"name": "r²SCAN, from cells of slightly less and more volume with the shape and atoms relaxed, at 0 K", "program": "dft", "known_error": "In our tests of r²SCAN on three strongly magnetic metals, the net moment's fall with pressure was within 12% of the measured one in two of them, but three times too small in YFe₂, and in 29 crystals whose d ln m/d ln V was 1 or more, another meta-GGA found no magnetic order in half, and typically differed by a factor of two in the rest."}, "notes": ["The remaining notes are on the crystal's structure and ground state.", "r²SCAN can give a metal moments that are too large, or that the real one lacks, and can choose the wrong order."], "caution": "The crystal's structure or ground state is in some doubt; see the notes after the results.", "structure": {"cell": {"a": 6.617}, "sites": [["Ag", "8c", 0.25, 0.25, 0.25], ["Ti", "4a", 0, 0, 0], ["In", "4b", 0.5, 0.5, 0.5]], "relaxed_in": "r²SCAN", "starting_structure": "a calculated one from the Alexandria database"}, "values": {"log_moment_slope_with_log_volume": 2.67, "hydrostatic_bulk_modulus_GPa": 103}, "ground_state": {"method": "r²SCAN", "program": "dft", "energy_above_hull_meV_per_atom": 109, "magnetic_order": "antiferromagnetic"}, "notes_on_the_results": {"notes": ["With 2% less and more volume (steps of 0.02 in ln V), and the shape and atoms relaxed, in the same magnetic order, the pressure changes by +2.18 and −1.95 GPa, which is a bulk modulus of 103 GPa.", "The integral of the spin density's size, which is 0.35 μB per atom, changes by −5.38% when squeezed and by +5.30% when stretched, so d ln m/d ln V is 2.67.", "The remaining notes are on the crystal's structure and ground state.", "In its magnetic order, a distortion shifts atoms by up to 0.02 Å, which is averaged out in the structure that is given."]}, "run_times": {"this_property": ["r²SCAN relaxation in a fixed cell, 5 runs (8 atoms, 784 k-points, spin-polarised): from 16 s (1 step) to 21 s (3 steps) on 16 vCPUs (Intel Xeon), summing to 92 s."]}}